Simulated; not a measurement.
{"formula": "Ca4EuO(BO3)3", "space_group": "Cm", "property": "spontaneous polarisation and its reversal", "method": {"name": "r²SCAN, by the Berry phase along a path from a relaxed non-polar structure, at 0 K", "program": "The DFT code, with our own scripts for that structure, the path, the branch and the barrier", "known_error": "No measurement tests this route's polarisation, but those of 22 ferroelectric phases were typically 28% from the measured ones in our tests."}, "notes": ["The polarisation by this route is the change from the reference, a non-polar structure halfway to the reversed crystal, on the one branch that the Berry phase follows over 11 points of a path from there to the crystal, which are interpolated and not relaxed. It is the charge that this route carries, and one that moves other atoms, or turns whole molecules, can give another size or the opposite sign.", "The components add as vectors along the cell's oblique axes, and so aren't projections.", "The reference was relaxed with its symmetry held, and is given with its own axes, origin and order of sites.", "The ideal field comes from the path's steepest slope of the energy against the polarisation, with the whole crystal turning over at once. Real crystals switch at far lower fields, by moving the walls between domains, if they don't break down first.", "The remaining notes are on the crystal's structure and ground state.", "r²SCAN puts Eu's filled 4f levels too high, which narrows the gap of a compound of divalent Eu or closes it, and its volume can be 5% too small. It also binds trivalent Eu too weakly, by about 0.6 eV for each Eu atom beyond its usual error, in our test against measurement.", "Beside the open 4f shell of trivalent Ce, Eu or Yb, the gap in r²SCAN usually opens at the 4f levels, and was 4 to 8 times too narrow in our tests on five oxides.", "r²SCAN can choose the wrong magnetic order, or give one to a crystal that really has none."], "caution": "Some of these results are doubtful; see the notes after them.", "values": {"spontaneous_polarisation_μC_per_cm2": null, "switching_barrier_upper_bound_meV_per_atom": 163, "polar_well_depth_upper_bound_meV_per_atom": 145, "ideal_switching_field_upper_bound_MV_per_cm": 170, "polarisation_by_this_route_μC_per_cm2": 28.7, "its_components_along_the_axes_μC_per_cm2": {"a": -21.0, "c": -24.1}, "quanta_between_branches_μC_per_cm2": {"a": 57.2, "c": 25.3}, "shifts_along_the_polarisation_Å": {"Ca1": 0.12, "Ca2": 0.54, "Eu": 0.1, "B1": 0.17, "B2": 0.1, "O1": -0.17, "O2": 0.21, "O3": 0.32, "O4": -0.45, "O5": -0.34, "O6": 0.46}, "reference_band_gap_eV": 0.55, "reference_energy_above_the_crystal_meV_per_atom": 145, "reference_structure": {"space_group": "Immm", "cell": {"a": 3.672, "b": 8.313, "c": 16.135}, "sites": [["Ca", "8l", 0, 0.2092, 0.3702], ["Eu", "2a", 0, 0, 0], ["B", "2d", 0.5, 0, 0.5], ["B", "4i", 0, 0, 0.1958], ["O", "4h", 0, 0.3179, 0.5], ["O", "4i", 0, 0, 0.2793], ["O", "4j", 0.5, 0, 0.4219], ["O", "8l", 0, 0.1409, 0.1495]]}}, "structure": {"cell": {"a": 8.057, "b": 16.033, "c": 3.567, "beta": 101.4}, "sites": [["Ca", "4b", 0, 0.113, 0], ["Ca", "4b", 0.1246, 0.3168, 0.3321], ["Eu", "2a", 0.3587, 0, 0.6734], ["B", "2a", 0.7336, 0, 0.3737], ["B", "4b", 0.3123, 0.194, 0.7569], ["O", "2a", 0.1841, 0, 0.0874], ["O", "2a", 0.5586, 0, 0.2772], ["O", "4b", 0.1552, 0.17, 0.5595], ["O", "4b", 0.3283, 0.2687, 0.9503], ["O", "4b", 0.32, 0.4255, 0.4212], ["O", "4b", 0.4523, 0.1442, 0.756]], "relaxed_in": "r²SCAN", "starting_structure": "a calculated one from the Open Quantum Materials Database"}, "ground_state": {"method": "r²SCAN", "program": "dft", "energy_above_hull_meV_per_atom": 0, "magnetic_order": "ferromagnetic", "kind_of_order_is_decided_in_this_method": false}, "notes_on_the_results": {"notes": ["The polarisation is given as this route's and not as the crystal's, since the route breaks covalent bonds of B and O, and so doesn't show that a field could reverse the crystal.", "The shifts of the crystal's sites run from the reference to the crystal, and are measured from the mean of the O atoms. The largest shift in any direction is 1.20 Å, of Ca.", "The path has a hump, 58% of the way from the crystal to the reference. It may be far smaller or absent on a better path, and another route could be easier. Without the hump, the barrier would be the reference's own height.", "The path has a gap at every point that was calculated.", "Another reference, in space group Cmmm, lies 386 meV per atom above the crystal. Its unrelaxed path's barrier is 386 meV per atom. By that route the polarisation would be 47.9 μC/cm² along [−0.24 0 1], since other atoms end in other places, and so more or less charge is carried across the crystal.", "The search went on to far references, which take a large shear, or a shift of over 1.2 Å for some atom or 0.56 Å as a root mean square, but any that DFT was given couldn't be relaxed, or changed too far as it relaxed.", "The remaining notes are on the crystal's structure and ground state.", "Its Eu has a moment of about 6 μB, which marks it as trivalent, or nearly so. The real trivalent ion has no moment in its ground state, since its orbital moment, which is left out here, cancels its spin. r²SCAN also puts its one empty majority-spin 4f level at or just above the Fermi level, which closes any real gap or makes it far too narrow.", "The magnetic order is undecided, since the lowest states are too close to rank with confidence."]}, "run_times": {"this_property": ["r²SCAN relaxation, 9 runs (18 atoms, spin-polarised): from 19 s (80 k-points, 5 steps) to 1.8 min (96 k-points, 23 steps) on 16 vCPUs, summing to 6.8 min.", "r²SCAN single point, 3 runs (18 atoms, spin-polarised): from 16 s to 36 s (both of those: 192 k-points) on 16 vCPUs (AMD EPYC), summing to 86 s.", "r²SCAN single point with band energies, 4 runs (18 atoms, spin-polarised): from 23 s (192 k-points, bands at 21 k-points) to 37 s (160 k-points, bands at 181 k-points) on 16 vCPUs (AMD EPYC), summing to 2.0 min.", "r²SCAN single point with Berry-phase polarisation, 27 runs (18 atoms, 144 k-points, spin-polarised): 49 s to 2.1 min each on 16 vCPUs (AMD EPYC), summing to 41 min.", "The learned potential PET-OMat, screening of polarisation-switching paths (18 atoms, 2 paths): 30 s on 4 vCPUs (AMD EPYC).", "Together these used 14 vCPU-hours."]}}